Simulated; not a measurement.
{"material": "amorphous SiO₂/largely crystalline HfO₂ with an oxide layer of 75% Ag and 25% Mo", "family": "dipole layers between amorphous silica and largely crystalline hafnia", "design": {"dopant": "Mo", "codopant": "Ag", "share": 75}, "added_cations_1e14_per_cm2": {"Ag": 5.44, "Mo": 1.81}, "method": "Learned potentials made this structure. NEP89 quenched the two films, and PET-MAD relaxed them, and then, with every mass set to 25 u, melted the middle of the stack at 5000 K, held it at 3200 K for 4.5 ps, cooled it to 1400 K in 9 ps and then to 100 K, and relaxed it. r²SCAN at 500 eV (PAW, Γ point, dipole correction) then relaxed it for up to 12 steps, towards 0.12 eV/Å. Atoms tagged 0 stayed where the potentials put them, and those tagged 2 moved as one body. The undoped stacks' and crystalline oxides' values were calculated beforehand in the DFT code, with the same PAW files. A threshold shift is the vacuum step of a blank, which is the same stack with a layer of HfO₂, less this stack's.", "check_against_measurements": "This method missed its check: for six elements, differences between mean shifts were 0.32 V off, where 0.25 was allowed and predicting no change gives 0.44. That supports a large change's direction, and not its size. The other quantities are unchecked. No measured shift was compared for Ag. No measured shift was compared for Mo.", "limits": "There is no silicon channel, gate metal or fixed charge, and the layer was put at the interface by hand. The potentials have no explicit long-range electrostatics. PET-MAD's energies favour large dipoles more than r²SCAN's do, so it probably exaggerates differences between layers. The slab's free faces can set its gap. The melt's height is fixed by an assumed volume for each oxide, which the added thickness mostly repeats.", "note": "This is one small glass. Its step scatters from glass to glass by 0.6 to 1.2 V, depending on the layer, so only the mean of many is a prediction. A state's shares are as the DFT code divides it among the atoms, and another division would give other shares.", "zero_of_the_shifts": "The blank only adds HfO₂ to HfO₂, which should shift nothing, yet its vacuum step lies 0.26 ± 0.05 V from that of the stack with no layer, for an unknown cause. So the zero of these shifts is unsure by about that much, and those from the blank were mostly more negative than the measured ones.", "threshold_shift_of_all_cells_V": {"mean": -0.892, "standard_error": 0.084, "cells": 124, "mean_from_the_stack_with_no_layer": -0.617}, "r2SCAN": {"vacuum_step_hafnia_less_silica_eV": 0.575, "slab_gap_eV": 1.948, "highest_filled_state_shares": {"O": 0.41, "Si": 0.0, "Hf": 0.02, "Ag": 0.56, "Mo": 0.01}, "lowest_empty_state_shares": {"O": 0.38, "Si": 0.02, "Hf": 0.02, "Ag": 0.15, "Mo": 0.43}, "threshold_shift_V": -1.804, "largest_force_left_eV_per_angstrom": 0.245, "dopants": {"Ag": {"effective_coordination_number": 3.16, "oxygen_bond_angstrom": 2.32, "share_of_its_oxygens_on_Si": 0.11, "share_of_its_oxygens_on_Hf": 0.72}, "Mo": {"effective_coordination_number": 4.29, "oxygen_bond_angstrom": 1.824, "share_of_its_oxygens_on_Si": 0.0, "share_of_its_oxygens_on_Hf": 0.6}}, "Si_O_Si_bridges": 48, "oxygens_on_one_Si": 0, "O_O_bonds": 0}, "structure_from_the_learned_potentials": {"cell_angstrom": [10.5, 10.5, 29.0], "elements": "O Si O O Si Si O O O O O Si O Si O Si O O Si O O O O Si Si O Si O Si O Si O O O Si Si O O Si O O O Si O Si O Si Si Si O O O Si Si O O O Si O O O O O O O Si O O O O O O O O O Hf Hf O O O O O O O O Hf O O O O O O O Hf O O O O O O Hf Hf O O O O Hf O Hf Hf O O O Hf Hf O O O O Hf O O O Hf O Hf O O O Hf Hf Hf O Hf O Hf O Hf Hf Hf Hf O O Hf Ag O O Ag O O Mo Ag Ag O O O O Mo Ag Ag O", "tags": "10000011001001100010110110111100101010111001000100110000111000100000101021221112222212211222121221111221111112211112122111212222222222111122111111111111111111111", "positions_angstrom": [[8.429, 9.433, 9.571], [5.124, 1.172, 6.161], [5.323, 3.706, 8.499], [8.865, 1.651, 5.864], [7.66, 2.62, 6.383], [10.136, 1.412, 6.834], [7.766, 1.338, 12.311], [3.729, 0.403, 10.35], [8.237, 4.099, 6.131], [4.528, 6.225, 8.505], [0.339, 8.466, 12.229], [8.641, 9.618, 7.991], [7.549, 8.554, 5.14], [3.553, 0.939, 11.864], [3.067, 2.473, 11.865], [0.167, 6.698, 8.526], [8.772, 8.165, 7.289], [3.753, 8.69, 8.966], [2.842, 9.987, 9.344], [9.89, 0.076, 7.713], [9.901, 4.28, 10.124], [5.044, 0.97, 12.515], [0.75, 8.021, 7.729], [9.85, 7.359, 11.525], [0.996, 9.91, 11.783], [2.434, 0.303, 8.025], [7.328, 8.69, 10.493], [8.285, 7.877, 11.568], [2.329, 3.485, 10.84], [3.306, 4.327, 9.898], [5.025, 7.752, 8.55], [9.002, 6.321, 5.321], [6.192, 1.762, 10.228], [10.246, 2.674, 7.863], [9.279, 1.685, 11.839], [6.013, 2.256, 8.696], [10.359, 0.507, 12.182], [3.163, 4.462, 7.102], [10.298, 2.834, 9.455], [1.433, 4.463, 11.781], [6.519, 9.783, 11.339], [3.552, 1.296, 5.781], [1.809, 5.321, 6.8], [2.389, 10.451, 12.581], [9.44, 5.14, 6.349], [1.423, 5.681, 8.353], [2.34, 0.419, 6.415], [10.312, 4.47, 11.704], [8.935, 7.883, 5.681], [7.305, 10.165, 7.267], [1.48, 9.715, 10.241], [9.718, 3.143, 12.468], [4.047, 4.688, 8.494], [1.264, 8.144, 6.18], [5.156, 1.198, 7.799], [0.493, 4.634, 6.079], [6.257, 7.846, 9.637], [6.385, 0.878, 11.578], [9.32, 1.783, 10.215], [9.471, 5.82, 7.827], [0.996, 1.225, 6.01], [10.416, 8.448, 5.276], [9.836, 5.912, 12.266], [2.024, 6.709, 5.934], [6.22, 2.295, 5.671], [6.49, 9.203, 6.219], [7.465, 2.416, 7.987], [5.609, 8.139, 7.074], [10.316, 7.154, 10.009], [2.268, 9.375, 5.893], [1.333, 2.561, 9.938], [5.518, 10.246, 5.484], [4.433, 5.033, 23.81], [2.707, 10.332, 18.16], [6.917, 10.282, 22.043], [8.392, 3.282, 23.43], [9.46, 6.894, 19.776], [5.443, 3.195, 18.224], [0.197, 6.832, 18.173], [1.667, 3.279, 22.044], [4.435, 8.531, 23.807], [6.914, 3.283, 22.047], [9.64, 3.291, 21.842], [4.435, 1.532, 23.807], [1.604, 5.223, 16.266], [5.802, 5.033, 22.337], [4.392, 10.284, 21.85], [5.54, 4.964, 20.189], [8.316, 0.342, 17.656], [1.667, 6.779, 22.046], [1.993, 1.527, 23.857], [9.687, 1.534, 23.796], [6.378, 5.647, 13.688], [0.554, 5.029, 22.329], [5.649, 6.674, 18.243], [7.247, 8.533, 23.858], [1.992, 5.027, 23.859], [0.294, 1.503, 20.125], [3.04, 1.51, 19.983], [5.541, 0.013, 18.179], [1.628, 8.57, 18.346], [0.557, 8.528, 22.327], [4.389, 6.784, 21.852], [7.036, 7.787, 15.542], [0.88, 1.219, 16.309], [0.161, 10.185, 18.134], [6.719, 1.573, 18.616], [2.992, 5.048, 19.913], [3.012, 6.569, 16.098], [0.557, 1.528, 22.326], [7.248, 1.531, 23.857], [5.544, 1.565, 20.255], [8.255, 5.279, 19.486], [9.372, 10.241, 19.729], [4.08, 3.294, 19.751], [1.993, 8.53, 23.858], [2.87, 6.687, 18.086], [6.916, 6.782, 22.048], [1.67, 10.28, 22.041], [1.599, 1.523, 18.528], [4.694, 5.312, 16.116], [5.46, 8.547, 20.268], [9.686, 5.034, 23.803], [9.334, 3.318, 19.667], [9.687, 8.531, 23.798], [8.393, 6.78, 23.431], [4.387, 3.287, 21.852], [9.64, 6.783, 21.842], [7.245, 5.032, 23.86], [3.138, 3.278, 23.436], [8.394, 10.28, 23.428], [5.804, 1.531, 22.336], [9.643, 10.283, 21.842], [3.14, 10.278, 23.433], [0.336, 8.58, 20.183], [6.614, 4.902, 18.287], [3.03, 8.478, 19.791], [4.327, 6.822, 19.732], [3.139, 6.778, 23.436], [5.805, 8.532, 22.335], [4.227, 10.222, 19.683], [8.35, 8.53, 19.481], [0.249, 5.031, 20.163], [1.523, 4.959, 18.472], [8.322, 3.62, 15.674], [8.245, 1.454, 19.996], [7.952, 3.187, 18.157], [8.213, 8.569, 13.882], [8.915, 1.61, 15.296], [1.976, 8.296, 16.311], [9.665, 0.432, 16.359], [2.14, 9.899, 14.902], [6.777, 8.619, 17.75], [7.311, 5.373, 16.388], [4.408, 7.403, 14.777], [0.187, 3.289, 18.223], [9.674, 9.447, 15.445], [5.909, 6.365, 15.158], [9.029, 6.95, 16.658], [1.115, 3.27, 15.649], [2.671, 3.241, 18.17]]}, "structure_after_r2SCAN": {"cell_angstrom": [10.5, 10.5, 29.0], "elements": "O Si O O Si Si O O O O O Si O Si O Si O O Si O O O O Si Si O Si O Si O Si O O O Si Si O O Si O O O Si O Si O Si Si Si O O O Si Si O O O Si O O O O O O O Si O O O O O O O O O Hf Hf O O O O O O O O Hf O O O O O O O Hf O O O O O O Hf Hf O O O O Hf O Hf Hf O O O Hf Hf O O O O Hf O O O Hf O Hf O O O Hf Hf Hf O Hf O Hf O Hf Hf Hf Hf O O Hf Ag O O Ag O O Mo Ag Ag O O O O Mo Ag Ag O", "tags": "10000011001001100010110110111100101010111001000100110000111000100000101021221112222212211222121221111221111112211112122111212222222222111122111111111111111111111", "positions_angstrom": [[8.41, 9.448, 9.562], [5.124, 1.172, 6.161], [5.323, 3.706, 8.499], [8.865, 1.651, 5.864], [7.66, 2.62, 6.383], [10.136, 1.412, 6.834], [7.763, 1.292, 12.263], [3.747, 0.435, 10.312], [8.237, 4.099, 6.131], [4.528, 6.225, 8.505], [0.374, 8.432, 12.174], [8.641, 9.618, 7.991], [7.549, 8.554, 5.14], [3.549, 0.928, 11.844], [3.069, 2.465, 11.858], [0.167, 6.698, 8.526], [8.772, 8.165, 7.289], [3.753, 8.69, 8.966], [2.85, 9.99, 9.348], [9.89, 0.076, 7.713], [9.91, 4.28, 10.098], [5.045, 0.952, 12.494], [0.75, 8.021, 7.729], [9.831, 7.359, 11.53], [1.03, 9.874, 11.776], [2.434, 0.303, 8.025], [7.335, 8.664, 10.488], [8.275, 7.849, 11.529], [2.333, 3.473, 10.836], [3.301, 4.313, 9.88], [5.025, 7.752, 8.55], [9.002, 6.321, 5.321], [6.187, 1.759, 10.213], [10.246, 2.674, 7.863], [9.299, 1.65, 11.851], [6.013, 2.256, 8.696], [10.398, 0.488, 12.123], [3.163, 4.462, 7.102], [10.297, 2.82, 9.464], [1.438, 4.476, 11.748], [6.501, 9.765, 11.316], [3.552, 1.296, 5.781], [1.809, 5.321, 6.8], [2.428, 10.416, 12.525], [9.44, 5.14, 6.349], [1.423, 5.681, 8.353], [2.34, 0.419, 6.415], [10.314, 4.481, 11.678], [8.935, 7.883, 5.681], [7.305, 10.165, 7.267], [1.498, 9.697, 10.219], [9.736, 3.137, 12.428], [4.047, 4.688, 8.494], [1.264, 8.144, 6.18], [5.156, 1.198, 7.799], [0.493, 4.634, 6.079], [6.261, 7.845, 9.611], [6.373, 0.863, 11.546], [9.315, 1.778, 10.216], [9.471, 5.82, 7.827], [0.996, 1.225, 6.01], [10.416, 8.448, 5.276], [9.836, 5.905, 12.266], [2.024, 6.709, 5.934], [6.22, 2.295, 5.671], [6.49, 9.203, 6.219], [7.465, 2.416, 7.987], [5.609, 8.139, 7.074], [10.296, 7.131, 10.001], [2.268, 9.375, 5.893], [1.337, 2.553, 9.928], [5.518, 10.246, 5.484], [4.442, 4.748, 23.007], [2.769, 10.052, 17.346], [6.926, 9.997, 21.24], [8.401, 2.998, 22.626], [9.462, 6.626, 18.986], [5.47, 2.916, 17.419], [0.202, 6.545, 17.39], [1.676, 2.994, 21.241], [4.444, 8.246, 23.004], [6.923, 2.998, 21.244], [9.648, 3.006, 21.039], [4.444, 1.247, 23.004], [1.556, 4.975, 15.5], [5.811, 4.748, 21.534], [4.401, 9.999, 21.047], [5.564, 4.689, 19.379], [8.402, 0.116, 16.881], [1.676, 6.494, 21.243], [2.002, 1.242, 23.054], [9.696, 1.25, 22.993], [6.184, 5.63, 12.787], [0.562, 4.745, 21.526], [5.595, 6.34, 17.369], [7.256, 8.249, 23.055], [2.001, 4.742, 23.056], [0.295, 1.232, 19.327], [3.064, 1.221, 19.19], [5.564, -0.25, 17.319], [1.612, 8.26, 17.577], [0.566, 8.243, 21.523], [4.397, 6.5, 21.048], [7.172, 7.447, 14.769], [1.02, 0.935, 15.589], [0.214, 9.91, 17.369], [6.752, 1.297, 17.809], [3.012, 4.766, 19.122], [2.953, 6.348, 15.316], [0.566, 1.244, 21.523], [7.256, 1.246, 23.054], [5.563, 1.264, 19.435], [8.274, 5.01, 18.701], [9.376, 9.98, 18.943], [4.105, 3.008, 18.952], [2.002, 8.246, 23.054], [2.875, 6.402, 17.296], [6.925, 6.497, 21.244], [1.678, 9.995, 21.238], [1.634, 1.256, 17.756], [4.579, 5.043, 15.101], [5.483, 8.257, 19.434], [9.694, 4.75, 23.0], [9.366, 3.033, 18.883], [9.696, 8.246, 22.995], [8.402, 6.496, 22.627], [4.396, 3.003, 21.049], [9.649, 6.498, 21.038], [7.254, 4.747, 23.057], [3.147, 2.993, 22.633], [8.402, 9.996, 22.624], [5.813, 1.247, 21.532], [9.652, 9.998, 21.038], [3.148, 9.994, 22.63], [0.344, 8.292, 19.383], [6.639, 4.62, 17.525], [3.045, 8.206, 18.987], [4.334, 6.54, 18.918], [3.148, 6.493, 22.633], [5.814, 8.248, 21.532], [4.276, 9.932, 18.878], [8.366, 8.265, 18.676], [0.263, 4.739, 19.358], [1.546, 4.673, 17.686], [8.462, 3.413, 14.978], [8.244, 1.182, 19.219], [7.983, 2.92, 17.369], [7.469, 9.41, 13.856], [9.092, 1.404, 14.536], [1.894, 8.023, 15.544], [9.801, 0.179, 15.624], [3.171, 9.852, 15.018], [6.813, 8.31, 16.922], [7.194, 5.048, 15.555], [4.472, 7.418, 14.253], [0.215, 2.991, 17.426], [9.723, 9.223, 14.702], [5.87, 6.168, 14.371], [9.095, 6.438, 15.824], [0.988, 3.032, 14.854], [2.704, 2.962, 17.377]]}, "run_times": ["melt and quench of 2 cells with the learned potential PET-MAD, 64 runs (161 atoms): 1,907 to 6,423 s each on 4 vCPUs (AMD EPYC, Intel Xeon).", "r²SCAN relaxation, 124 runs (161 atoms): 119 to 1,151 s each on 16 vCPUs (AMD EPYC, Intel Xeon).", "HSE06 single point, 4 runs (161 atoms): 482 to 932 s each on 16 vCPUs (AMD EPYC, Intel Xeon)."]}